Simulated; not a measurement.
{"formula": "In2S3", "space_group": "R-3c", "property": "effective masses", "method": {"name": "r²SCAN without spin–orbit coupling or phonons, as the bare bands' conductivity masses, averaged over each edge's carriers at 300 K", "program": "The DFT code and BoltzTraP2 26.3.1", "known_error": "In our tests against HSE06 with spin–orbit coupling, r²SCAN's mean masses were 8% off for the electrons of 12 semiconductors and 13% off for the holes of nine, which were mostly too light."}, "notes": ["A carrier's mass is the harmonic mean over directions.", "The distance to the next band is the least at one k-point, among the states within 0.1 eV of the edge.", "Coordinates of k are in the reciprocal axes of the conventional cell.", "The remaining notes are on the crystal's structure and ground state.", "The measured crystal that matches it was made under high pressure, and may be only metastable at normal pressure.", "A real form can lie above another if it is made at high pressure or temperature. DFT can also misrank two forms, as r²SCAN puts rutile above anatase, and hcp Co above bcc."], "values": {"electron_mass_mₑ": 0.11, "electron_masses_by_direction_mₑ": {"in the ab plane": 0.11, "along c": 0.11}, "electron_density_of_states_mass_mₑ": 0.11, "effective_density_of_conduction_states_at_300_K_per_cm3": 8.7e+17, "conduction_bottom_at": "Γ", "distance_to_the_next_conduction_band_eV": 1.58, "hole_mass_mₑ": 0.99, "hole_masses_by_direction_mₑ": {"in the ab plane": 0.94, "along c": 1.1}, "hole_density_of_states_mass_mₑ": 3.4, "effective_density_of_valence_states_at_300_K_per_cm3": 1.6e+20, "valence_top_at": "near k = (0.17, 0.17, 0)", "distance_to_the_next_valence_band_eV": 0.07}, "structure": {"cell": {"a": 6.601, "c": 17.728}, "sites": [["In", "12c", 0, 0, 0.1455], ["S", "18e", 0.2995, 0, 0.25]], "relaxed_in": "r²SCAN", "starting_structure": "a measured one from the Crystallography Open Database"}, "ground_state": {"method": "r²SCAN", "program": "dft", "energy_above_hull_meV_per_atom": 21, "magnetic_order": "none"}, "notes_on_the_results": {"notes": ["The remaining notes are on the crystal's structure and ground state.", "The crystal lies 21 meV per atom above another structure of this formula, a measured one (COD 4000813) in space group I4_1/amd.", "At its size, the gap in r²SCAN is typically 20 to 40% too narrow, by our tests, and can be under half the real one."]}, "run_times": {"this_property": ["r²SCAN single point with band energies, 2 runs (10 atoms, 50 k-points): 7 s (bands at 40 k-points) and 7 s (bands at 51 k-points) on 4 vCPUs (AMD EPYC).", "r²SCAN single point with band energies, 4 runs (10 atoms, 50 k-points): from 5 s (bands at 255 k-points) to 16 s (bands at 320 k-points) on 16 vCPUs, summing to 49 s.", "BoltzTraP2, band interpolation and Boltzmann transport (10 atoms, 7 bands, 569 irreducible k-points): 25 s on 4 vCPUs (Intel Xeon).", "Together these used 16 vCPU-minutes."]}}